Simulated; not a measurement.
{"formula": "AcTiAsO2", "space_group": "Cmcm", "property": "relaxed structure and formation energy", "method": {"name": "r²SCAN", "program": "dft", "known_error": "On oxides and halides in our tests, it missed measured formation enthalpies by 0.07 eV per atom and volumes by 1% on average."}, "notes": ["A learned potential took the relaxation's first steps, and DFT finished it. No distortion of lower symmetry was looked for, except any that an order of spins or orbitals brings, so the crystal may be unstable against one.", "The values with spin–orbit coupling rest on a further run, with no atom moved. All the others leave it out.", "The hull is built from a list of measured and predicted phases of these elements, in the same method. Most of those were relaxed by a learned potential and then loosely by DFT, which in a few left the potential's cell as it was.", "In our tests the cohesive energies of 22 transition metals missed by 0.4 eV per atom on average, and a compound carries its elements' errors in proportion.", "Our list of phases has no other structure of this formula, so none was compared.", "Actinium has no stable isotope, so this crystal is radioactive."], "caution": "Some of these results are doubtful; see the notes after them.", "values": {"formation_energy_eV_per_atom": -2.776, "energy_above_hull_meV_per_atom": 0, "cohesive_energy_eV_per_atom": 6.13, "band_gap_eV": 0.0, "states_at_fermi_level_per_eV_per_atom": 0.011, "unenhanced_sommerfeld_coefficient_mJ_per_K2_per_mol_of_atoms": 0.03, "density_g_per_cm3": 7.48, "volume_Å3_per_atom": 16.95, "magnetic_order": "none", "formation_energy_with_spin_orbit_eV_per_atom": -2.774, "band_gap_with_spin_orbit_eV": 0.0, "states_at_fermi_level_with_spin_orbit_per_eV_per_atom": 0.011, "dimensions_of_bonding": 3, "is_polar": false, "nearest_neighbours_Å": {"Ti–O": 1.89, "Ac–O": 2.58, "Ti–As": 2.71}, "neighbours": {"Ac": "6 O (4 at 2.58 and 2 at 2.60 Å) and 3 As (1 at 3.24 and 2 at 3.38 Å)", "Ti": "2 O at 1.89 Å (180° apart) and 4 As at 2.71 Å [TiO₂As₄ octahedron, angles 86 to 94°]", "As": "4 Ti at 2.71 Å and 3 Ac (1 at 3.24 and 2 at 3.38 Å)", "O": "1 Ti at 1.89 Å and 3 Ac (2 at 2.58 and 1 at 2.60 Å)"}, "shortest_distances_of_other_pairs_Å": {"Ti–Ti": 3.64, "Ac–Ti": 3.76, "Ac–Ac": 3.89}, "lowest_mixture_of_other_formulas": [{"formula": "Ac2Ti2O7", "space_group": "Cmc2_1", "share_of_atoms": 0.629, "formation_energy_eV_per_atom": -3.639, "structure_is_by_analogy": true}, {"formula": "TiAs", "space_group": "P6_3/mmc", "share_of_atoms": 0.171, "formation_energy_eV_per_atom": -1.06, "structure_is_from": "the Materials Project"}, {"formula": "AcAs", "space_group": "Fm-3m", "share_of_atoms": 0.114, "formation_energy_eV_per_atom": -1.782, "structure_is_by_analogy": true}, {"formula": "AcAs2", "space_group": "Cc", "share_of_atoms": 0.086, "formation_energy_eV_per_atom": -1.211, "structure_is_by_analogy": true}], "energy_above_that_mixture_meV_per_atom": 0}, "structure": {"cell": {"a": 3.886, "b": 11.998, "c": 7.273}, "sites": [["Ac", "4c", 0, 0.274, 0.25], ["Ti", "4a", 0, 0, 0], ["As", "4c", 0, 0.5437, 0.25], ["O", "8f", 0, 0.1544, 0.5483]], "relaxed_in": "r²SCAN", "before_relaxation": {"source": "a calculated one from the Alexandria database", "space_group": "Cmcm", "cell": {"a": 3.902, "b": 12.042, "c": 7.289}, "sites": [["Ac", "4c", 0, 0.2743, 0.25], ["Ti", "4a", 0, 0, 0], ["As", "4c", 0, 0.5442, 0.25], ["O", "8f", 0, 0.1553, 0.5484]]}}, "notes_on_the_results": {"notes": ["The states at the Fermi level are averaged over about 0.1 eV. The mesh of k-points doesn't resolve so few, so they and the Sommerfeld coefficient are only rough.", "Through its 3 As and 6 O, Ac shares faces with 2 Ac and 2 Ti, edges with 4 Ac and 4 Ti, and corners with 4 Ac and 4 Ti. Through its 4 As and 2 O, Ti shares faces with 2 Ac, edges with 4 Ac and 4 Ti, and corners with 4 Ac and 4 Ti (Ti–As–Ti 158°).", "The formation energy is relative to fcc Ac, ω-Ti (lower in r²SCAN than its usual form), black As (not its usual form) and O₂ molecules.", "The relaxed crystal is itself among the listed phases, one from Alexandria.", "No lower state came from starting with parallel spins.", "It has no gap, as the valence and conduction bands overlap, by at least 0.08 eV.", "With spin–orbit coupling it has no gap, as the valence and conduction bands overlap by at least 0.05 eV. Without it there is none, as they overlap by at least 0.08 eV. The two overlaps come from different k-points, so a change in them needn't all be the coupling's.", "Its bands, in r²SCAN, touch or overlap only slightly, and that functional can close a real gap."]}, "run_times": {"relaxation_and_ground_state": ["The learned potential PET-MAD, first guess at the structure, which DFT may not use (10 atoms): 10 s on 4 vCPUs (Intel Xeon).", "r²SCAN single point, 6 runs (10 atoms): from 23 s (48 k-points, spin-polarised) to 2.0 min (225 k-points, spin-polarised, light settings) on 4 vCPUs, summing to 4.4 min.", "r²SCAN relaxation (10 atoms, 240 k-points, 7 steps): 42 s on 16 vCPUs (AMD EPYC).", "r²SCAN single point with band energies, 2 runs (10 atoms, 300 k-points): 18 s (bands at 245 k-points) and 40 s (bands at 674 k-points) on 16 vCPUs (Intel Xeon).", "r²SCAN single point with band energies, 2 runs (10 atoms, 300 k-points): 26 s (bands at 20 k-points) and 42 s (bands at 12 k-points) on 4 vCPUs (Intel Xeon).", "r²SCAN single point with density of states (10 atoms, 108 k-points, 864-point k-mesh for the density of states): 6 s on 16 vCPUs (AMD EPYC).", "r²SCAN+SOC single point with density of states (10 atoms, 108 k-points, 864-point k-mesh for the density of states): 60 s on 16 vCPUs (AMD EPYC).", "r²SCAN+SOC single point with band energies (10 atoms, 108 k-points, bands at 12 k-points): 35 s on 16 vCPUs (AMD EPYC).", "Together these used 76 vCPU-minutes."]}}